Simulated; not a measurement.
{"material": "amorphous Ca₃₆Al₃₃Si₃₁ oxide", "family": "silicate glasses and oxynitrides", "design": {"base": "Al", "second": "Si", "second_percent": 31, "third": "Ca", "third_percent": 36, "fourth": null, "fourth_percent": 0, "nitrogen": 0}, "nominal_atomic_percent": {"Al": 13.33, "Ca": 14.55, "O": 59.6, "Si": 12.53}, "method": "One cell of this glass, which learned potentials quenched from the melt and DFT then relaxed. One cell's values scatter about the glass's. Springs kept the hot anions from pairing. So fast a quench leaves more disorder than a real glass has, and the composition may really crystallise or unmix. VASP then calculated the cells in r²SCAN+rVV10 at one k-point, without spin. A learned potential proposes how the ions follow a strain or a field, and directions in which it slides are pinned. That can leave one cell's modulus a fifth too high. The moduli are Voigt's averages, an upper bound. Neighbours are counted within 1.32 times the cation's usual distance to its three nearest anions, and their means are over the cations. The mean bond length averages each kind of bond's median. The formation energy is from the elements' crystals and molecules, with no correction. The electrons' responses are plain r²SCAN's. The spectrum is of independent electrons on a finer mesh, with the empty bands raised by HSE06's shift. Tauc's line is fitted where α is 30,000 to 200,000 per cm, and no gap is given where it ends well below the cells' lowest transitions. The index is at 633 nm, from ε∞ in a finite field, with that spectrum's dispersion.", "check_against_measurements": {"summary": "Against measurements on dense films and bulk glasses of oxides and oxynitrides, this method's mean error, and its root-mean-square error in a change, were: density 1% low and 5% (45 cases); Young's modulus 18% low and 21% (29 cases); index 1% high and 3% (34 cases); dielectric constant κ 3% low and 37% (76 cases); Tauc gap 13% low and 23% (31 cases, and 1 with no value). Over amorphous materials of all sorts, they were 1% high and 2% for 50 bond lengths, and 1% high and 13% for 53 coordination numbers. No formation energy or thermal conductivity was compared.", "properties": {"density": {"bar": "met", "least_change_taken_as_resolved": "12%"}, "Young's modulus": {"bar": "missed, with an error in a change of 21% (23% among films), against a bar of 11% and 64% for predicting no change", "least_change_taken_as_resolved": "26%"}, "refractive index": {"bar": "missed, with an error in a change of 4.1% among films, against a bar of 3.5% and 19% for predicting no change", "least_change_taken_as_resolved": "7%"}, "dielectric constant κ": {"bar": "missed, with an error in a change of 37% (45% among films), against a bar of 15% and 90% for predicting no change", "least_change_taken_as_resolved": "45%"}, "Tauc gap": {"bar": "missed, with an error in a change of 23%, against a bar of 9% and 39% for predicting no change", "least_change_taken_as_resolved": "26%"}, "mean bond length": {"bar": "missed, with an error in a change of 2.7% among films, against a bar of 2% and 22% for predicting no change", "least_change_taken_as_resolved": "4%"}, "mean coordination number": {"bar": "missed, with an error in a change of 13% (15% among films), against a bar of 10% and 69% for predicting no change", "least_change_taken_as_resolved": "17%"}}}, "atoms_in_the_cell": {"Al": 14, "Ca": 15, "O": 62, "Si": 13}, "density_g_per_cm3": 2.86, "youngs_modulus_gpa": 74.37, "mean_coordination": 4.952, "mean_bond_length_angstrom": 2.048, "formation_energy_ev_per_atom": -3.23, "static_dielectric_constant": 9.002, "refractive_index": 1.645, "tauc_gap_ev": 6.236, "bulk_modulus_gpa": 63.445, "shear_modulus_gpa": 28.502, "electronic_dielectric_constant": 2.664, "hse06_gap_between_levels_at_gamma_ev": 5.54, "failures": [], "structure_from_the_learned_potential": {"cubic_cell_side_angstrom": 11.094, "positions_angstrom": {"Al": [[10.232, 4.376, 4.657], [5.993, 2.043, 1.633], [2.804, 4.928, 0.6], [5.11, 8.997, 5.035], [5.322, 6.091, 3.198], [11.065, 5.237, 2.043], [9.25, 2.785, 0.935], [7.882, 6.099, 8.235], [3.17, 2.917, 5.835], [9.44, 3.39, 8.833], [10.645, 6.41, 6.882], [9.299, 9.186, 0.248], [6.991, 8.825, 9.676], [9.091, 9.435, 2.799]], "Ca": [[7.679, 4.41, 3.039], [2.913, 8.549, 7.949], [8.002, 6.273, 0.306], [7.182, 3.237, 5.965], [9.778, 1.118, 4.85], [2.002, 0.118, 5.185], [8.493, 0.459, 8.611], [2.984, 10.403, 10.826], [6.805, 3.443, 9.986], [6.0, 9.028, 1.79], [1.332, 7.801, 1.042], [0.583, 1.66, 10.287], [4.037, 5.016, 8.154], [8.268, 8.774, 6.276], [2.169, 5.975, 4.646]], "O": [[9.228, 5.795, 4.259], [10.374, 1.63, 1.586], [8.112, 10.012, 10.376], [5.356, 3.129, 2.838], [4.56, 9.655, 6.594], [6.21, 7.771, 5.825], [9.359, 2.452, 10.315], [3.546, 9.701, 4.297], [7.836, 7.386, 9.372], [8.501, 10.969, 3.333], [6.146, 0.433, 2.313], [0.084, 3.277, 8.447], [3.049, 2.738, 4.153], [1.529, 8.689, 9.832], [4.79, 7.789, 3.494], [8.954, 6.693, 6.984], [1.194, 5.522, 0.844], [2.794, 1.422, 10.065], [3.817, 5.164, 3.314], [3.01, 3.467, 1.574], [2.116, 7.697, 3.18], [4.071, 7.001, 9.12], [6.428, 9.836, 4.24], [2.196, 4.044, 6.786], [5.104, 2.233, 0.131], [9.582, 4.469, 1.445], [0.511, 4.594, 3.599], [5.918, 5.465, 10.263], [4.381, 10.084, 9.1], [3.599, 9.242, 1.595], [6.813, 9.627, 8.094], [5.778, 8.128, 10.816], [9.601, 10.713, 6.612], [10.792, 0.32, 8.806], [4.076, 6.26, 6.182], [10.322, 8.946, 8.273], [8.197, 2.592, 7.883], [3.826, 6.381, 0.598], [9.005, 3.197, 4.554], [0.397, 0.167, 3.53], [0.161, 7.053, 5.327], [8.595, 4.864, 9.268], [0.58, 2.164, 5.944], [6.146, 5.401, 4.673], [10.713, 6.965, 2.519], [7.521, 2.794, 1.224], [10.808, 4.662, 6.355], [1.291, 0.151, 0.875], [8.249, 8.524, 1.534], [6.437, 5.515, 7.306], [4.887, 3.167, 6.395], [10.281, 9.99, 1.553], [10.335, 7.9, 10.683], [9.385, 8.491, 4.217], [6.979, 1.335, 4.844], [5.789, 0.755, 7.568], [1.218, 10.041, 6.913], [3.172, 4.071, 10.188], [6.577, 6.087, 2.037], [4.745, 2.735, 8.835], [3.27, 1.401, 6.798], [0.49, 6.76, 8.328]], "Si": [[0.133, 0.285, 1.952], [4.895, 6.728, 10.485], [0.664, 3.406, 6.942], [10.184, 7.089, 4.058], [6.945, 0.208, 3.749], [0.136, 8.044, 9.297], [3.832, 2.579, 10.264], [4.676, 1.906, 7.428], [5.334, 10.278, 7.85], [5.701, 6.245, 6.013], [3.365, 8.656, 3.068], [10.89, 10.361, 7.587], [3.794, 3.56, 2.966]]}}, "structure_relaxed_by_dft": {"cubic_cell_side_angstrom": 11.069, "positions_angstrom": {"Al": [[10.194, 4.377, 4.647], [5.969, 2.024, 1.621], [2.773, 4.901, 0.577], [5.122, 8.958, 5.017], [5.289, 6.051, 3.187], [11.032, 5.232, 2.036], [9.235, 2.774, 0.944], [7.848, 6.091, 8.227], [3.077, 2.881, 5.821], [9.419, 3.395, 8.827], [10.601, 6.398, 6.877], [9.271, 9.19, 0.254], [6.947, 8.828, 9.653], [9.067, 9.459, 2.811]], "Ca": [[7.648, 4.39, 3.032], [2.932, 8.495, 7.913], [7.991, 6.275, 0.309], [7.141, 3.233, 5.961], [9.829, 1.131, 4.838], [2.036, 0.079, 5.157], [8.487, 0.464, 8.587], [3.0, 10.364, 10.786], [6.791, 3.423, 9.967], [5.987, 8.991, 1.803], [1.348, 7.781, 1.041], [0.593, 1.659, 10.276], [4.041, 4.998, 8.126], [8.275, 8.768, 6.281], [2.175, 5.983, 4.684]], "O": [[9.196, 5.796, 4.242], [10.392, 1.651, 1.588], [8.076, 10.008, 10.357], [5.319, 3.123, 2.805], [4.558, 9.618, 6.57], [6.236, 7.755, 5.813], [9.344, 2.446, 10.3], [3.569, 9.692, 4.267], [7.794, 7.388, 9.351], [8.487, 10.997, 3.358], [6.124, 0.409, 2.285], [0.087, 3.269, 8.446], [3.018, 2.691, 4.134], [1.54, 8.656, 9.798], [4.776, 7.752, 3.499], [8.912, 6.675, 6.968], [1.169, 5.509, 0.819], [2.79, 1.393, 9.986], [3.779, 5.139, 3.326], [2.963, 3.449, 1.563], [2.101, 7.676, 3.196], [4.067, 6.972, 9.103], [6.436, 9.805, 4.223], [2.191, 4.078, 6.788], [5.086, 2.199, 0.117], [9.544, 4.461, 1.456], [0.503, 4.6, 3.599], [5.909, 5.439, 10.245], [4.44, 10.038, 9.092], [3.586, 9.185, 1.576], [6.836, 9.624, 8.051], [5.761, 8.101, 10.81], [9.617, 10.71, 6.589], [10.788, 0.297, 8.811], [4.064, 6.306, 6.172], [10.311, 8.906, 8.226], [8.181, 2.597, 7.87], [3.806, 6.345, 0.603], [8.979, 3.182, 4.558], [0.423, 0.151, 3.528], [0.156, 7.041, 5.326], [8.58, 4.868, 9.261], [0.659, 2.187, 5.933], [6.117, 5.377, 4.666], [10.687, 6.96, 2.504], [7.505, 2.76, 1.228], [10.757, 4.652, 6.349], [1.321, 0.143, 0.873], [8.228, 8.534, 1.551], [6.407, 5.497, 7.3], [4.819, 3.179, 6.356], [10.247, 10.006, 1.55], [10.307, 7.903, 10.666], [9.381, 8.503, 4.217], [6.845, 1.373, 4.811], [5.776, 0.762, 7.515], [1.252, 10.006, 6.906], [3.155, 4.045, 10.144], [6.545, 6.065, 2.023], [4.753, 2.731, 8.798], [3.24, 1.377, 6.794], [0.473, 6.706, 8.33]], "Si": [[0.159, 0.29, 1.948], [4.886, 6.7, 10.475], [0.665, 3.431, 6.946], [10.162, 7.091, 4.046], [6.909, 0.222, 3.74], [0.135, 8.011, 9.278], [3.825, 2.554, 10.21], [4.655, 1.908, 7.385], [5.349, 10.259, 7.809], [5.695, 6.24, 6.001], [3.36, 8.623, 3.062], [10.894, 10.333, 7.573], [3.753, 3.536, 2.958]]}}, "run_times": ["melt and quench on the learned potential PET-MAD-S 1.6 (with VASP's single points, to correct its pressure), 6 runs (99 to 104 atoms): 4,645 to 6,736 s each on 4 vCPUs (AMD EPYC).", "r²SCAN+rVV10 relaxation in VASP, 6 runs (99 to 104 atoms): 375 to 4,905 s each on 16 vCPUs (AMD EPYC, Intel Xeon).", "r²SCAN response to a field in VASP, 4 runs (104 atoms): 718 to 2,121 s each on 16 vCPUs (AMD EPYC, Intel Xeon).", "r²SCAN+rVV10 force constants in VASP, 4 runs (104 atoms): 505 to 817 s each on 16 vCPUs (AMD EPYC, Intel Xeon).", "r²SCAN+rVV10 elastic constants in VASP, 6 runs (99 to 104 atoms): 692 to 1,188 s each on 16 vCPUs (AMD EPYC, Intel Xeon).", "HSE06 levels in VASP, 4 runs (104 atoms): 125 to 239 s each on 16 vCPUs (AMD EPYC, Intel Xeon).", "r²SCAN optical spectrum in VASP, 4 runs (104 atoms): 528 to 834 s each on 16 vCPUs (AMD EPYC)."]}